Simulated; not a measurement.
{"formula": "Lu4Ir7Ge6", "space_group": "Im-3m", "property": "orbital make-up of the electronic states", "method": {"name": "r²SCAN, with Löwdin's projections of the states", "program": "our DFT code", "known_error": "In our tests on 61 crystals, our DFT code and VASP agreed within 0.05 eV on a centre and 1 point on a share nine times in ten, but another choice of orbitals often changes a share by 10 to 60% of itself, and typically moves a centre by 0.1 eV, or by 0.3 for an early metal's d and 0.7 for a metal's p."}, "notes": ["Our DFT code projects the states on free atoms' orbitals, made orthogonal by Löwdin's method, and our own script averages over energy, so counts and shares are approximate.", "A shell's centre is the mean energy of the middle 80% of its filled states, over all its element's atoms, and its marks are the means around their 10% and 90% points. Its count includes its share of the bonds, so a formally empty shell has one too.", "Energies are from the Fermi level, and states are counted down to −12 eV, or −17 for Lu 5d, Ge 4s and Ge 4p. A shell may have gaps between its marks, so its centre is a mean and needn't be a level. Weight in a distant band can pull a mark far out, and the centre too.", "Densities of states are of both spins, and are converged to about 5%, except beside narrow peaks and in dips. Those at the Fermi level are averaged over about 0.1 eV, so beside a steep edge they take in its tail.", "The rest of the states lies in shells that aren't named, such as most elements' outer s, or in no orbital, as between the atoms. Most metals' empty p shells aren't projected on, so their neighbours' counts and shares take in part of that weight.", "The d shell of Lu is wide enough to take in part of the neighbours' states, so its weight in the filled states and at the Fermi level can be too high.", "r²SCAN puts Lu's filled 4f levels too high, so their centre is too shallow.", "These states are calculated without spin–orbit coupling, which would split Ir 5d and Lu 4f."], "values": {"filled_shells": {"Lu 5d": {"electrons_per_atom": 2.2, "centre_eV": -3.78, "lower_mark_eV": -8.8, "upper_mark_eV": -1.0}, "Lu 4f": {"electrons_per_atom": 14.0, "centre_eV": -4.74, "lower_mark_eV": -4.8, "upper_mark_eV": -4.6}, "Ir 5d": {"electrons_per_atom": 8.0, "centre_eV": -3.09, "lower_mark_eV": -5.5, "upper_mark_eV": -1.1}, "Ge 4s": {"electrons_per_atom": 1.3, "centre_eV": -9.59, "lower_mark_eV": -11.4, "upper_mark_eV": -4.6}, "Ge 4p": {"electrons_per_atom": 2.9, "centre_eV": -3.94, "lower_mark_eV": -6.8, "upper_mark_eV": -1.1}}, "states_at_the_fermi_level_per_eV_per_atom": 0.29, "mean_states_per_eV_per_atom_in_ranges_from_the_fermi_level": {"−1.5 to 0 eV": 0.6, "−0.3 to 0 eV": 0.28, "0 to 0.3 eV": 0.3, "0 to 1.5 eV": 0.24}, "shares_at_the_fermi_level_percent": {"Ir 5d": 51, "Lu 5d": 26, "Ge 4p": 13, "Ge 4s": 1, "the rest": 9}, "states_at_the_fermi_level_per_eV_per_atom_of_its_element": {"Lu 5d": 0.32, "Lu 4f": 0.001, "Ir 5d": 0.36, "Ge 4s": 0.007, "Ge 4p": 0.11}}, "structure": {"cell": {"a": 8.272}, "sites": [["Lu", "8c", 0.25, 0.25, 0.25], ["Ir", "2a", 0, 0, 0], ["Ir", "12d", 0.25, 0, 0.5], ["Ge", "12e", 0.3166, 0, 0]], "relaxed_in": "r²SCAN", "starting_structure": "a calculated one from the Open Quantum Materials Database"}, "ground_state": {"method": "r²SCAN", "program": "our DFT code", "energy_above_hull_meV_per_atom": 0, "magnetic_order": "none"}, "notes_on_the_results": {"notes": ["Within 1.5 eV of the Fermi level the density of states, per eV and atom and averaged over about 0.1 eV, is highest (1.22) at −1.25 eV. Within 1.5 eV of the Fermi level it is lowest (0.084) at +0.70 eV."]}, "run_times": {"this_property": ["Our DFT code, r²SCAN single point with density of states (17 atoms, 6×6×6 k-mesh, 11×11×11 k-mesh for the density of states): 31 s on 16 vCPUs (AMD EPYC)."]}}